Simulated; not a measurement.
{"formula": "Ti2VCuN", "space_group": "P4/mmm", "property": "orbital make-up of the electronic states", "method": {"name": "r²SCAN, with Löwdin's projections of the states", "program": "our DFT code", "known_error": "In our tests on 61 crystals, our DFT code and VASP agreed within 0.05 eV on a centre and 1 point on a share nine times in ten, but another choice of orbitals often changes a share by 10 to 60% of itself, and typically moves a centre by 0.1 eV, or by 0.3 for an early metal's d and 0.7 for a metal's p."}, "notes": ["Our DFT code projects the states on free atoms' orbitals, made orthogonal by Löwdin's method, and our own script averages over energy, so counts and shares are approximate.", "A shell's centre is the mean energy of the middle 80% of its filled states, over all its element's atoms, and its marks are the means around their 10% and 90% points. Its count includes its share of the bonds, so a formally empty shell has one too.", "What a shell has below the lowest energy that is counted, as in the 2s bands of N, O and F, is left out, so its count can be short.", "Energies are from the Fermi level, and states are counted down to −12 eV. A shell may have gaps between its marks, so its centre is a mean and needn't be a level. Weight in a distant band can pull a mark far out, and the centre too.", "Densities of states are of both spins, and are converged to about 5%, except beside narrow peaks and in dips. Those at the Fermi level are averaged over about 0.1 eV, so beside a steep edge they take in its tail.", "The rest of the states lies in shells that aren't named, such as most elements' outer s, or in no orbital, as between the atoms. Most metals' empty p shells aren't projected on, so their neighbours' counts and shares take in part of that weight.", "The remaining notes are on the crystal's structure and ground state.", "r²SCAN can give a metal moments that are too large, or that the real one lacks, and can choose the wrong order."], "values": {"filled_shells": {"Ti 3d": {"electrons_per_atom": 2.8, "centre_eV": -2.04, "lower_mark_eV": -5.6, "upper_mark_eV": -0.4}, "V 3d": {"electrons_per_atom": 3.8, "centre_eV": -1.8, "lower_mark_eV": -5.4, "upper_mark_eV": -0.5}, "Cu 3d": {"electrons_per_atom": 9.6, "centre_eV": -3.18, "lower_mark_eV": -3.5, "upper_mark_eV": -2.5}, "N 2p": {"electrons_per_atom": 4.2, "centre_eV": -5.74, "lower_mark_eV": -7.0, "upper_mark_eV": -4.1}}, "states_at_the_fermi_level_per_eV_per_atom": 0.52, "mean_states_per_eV_per_atom_in_ranges_from_the_fermi_level": {"−1.5 to 0 eV": 0.91, "−0.3 to 0 eV": 0.49, "0 to 0.3 eV": 0.49, "0 to 1.5 eV": 0.85}, "shares_at_the_fermi_level_percent": {"Ti 3d": 64, "V 3d": 22, "Cu 3d": 7, "N 2p": 1, "the rest": 6}, "states_at_the_fermi_level_per_eV_per_atom_of_its_element": {"Ti 3d": 0.83, "V 3d": 0.58, "Cu 3d": 0.17, "N 2p": 0.031}}, "structure": {"cell": {"a": 4.073, "c": 3.896}, "sites": [["Ti", "2e", 0, 0.5, 0.5], ["V", "1a", 0, 0, 0], ["Cu", "1c", 0.5, 0.5, 0], ["N", "1b", 0, 0, 0.5]], "relaxed_in": "r²SCAN", "starting_structure": "a calculated one from the Alexandria database"}, "ground_state": {"method": "r²SCAN", "program": "our DFT code", "energy_above_hull_meV_per_atom": 65, "magnetic_order": "antiferromagnetic"}, "notes_on_the_results": {"notes": ["Within 1.5 eV of the Fermi level the density of states, per eV and atom and averaged over about 0.1 eV, is highest (1.43) at −1.30 eV. It stays above half of that from −1.58 to −0.53 eV, which reaches beyond those 1.5 eV. Within 1.5 eV of the Fermi level it is lowest (0.36) at −0.30 eV."]}, "run_times": {"this_property": ["Our DFT code, r²SCAN single point with density of states (10 atoms, 405 k-points, 2,304-point k-mesh for the density of states, spin-polarised): 28 s on 16 vCPUs (Intel Xeon)."]}}